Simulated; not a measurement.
{"formula": "TiMoN2", "space_group": "Pmmn", "property": "relaxed structure and formation energy", "method": {"name": "r²SCAN", "program": "dft", "known_error": "On compounds other than oxides and halides in our tests, it missed measured formation enthalpies by 0.06 eV per atom and volumes by 1.6% on average. Its competing phases and elements may have used any of our builds. Put on one zero, their energies agreed within 0.13 meV per atom in nine of ten, but about one magnetic run in fifty ended in another state."}, "notes": ["A learned potential took the relaxation's first steps, and DFT finished it. No distortion of lower symmetry was looked for, except any that an order of spins or orbitals brings, so the crystal may be unstable against one.", "The hull is built from a list of measured and predicted phases of these elements, in the same method. Most of those were relaxed by a learned potential and then loosely by DFT, which in a few left the potential's cell as it was.", "In our tests the cohesive energies of 22 transition metals missed by 0.4 eV per atom on average, and a compound carries its elements' errors in proportion.", "The states at the Fermi level are averaged over about 0.1 eV.", "The formation energy is relative to ω-Ti (lower in r²SCAN than its usual form), bcc Mo and N₂ molecules.", "Our list of phases has no other structure of this formula, so none was compared."], "values": {"formation_energy_eV_per_atom": -1.193, "energy_above_hull_meV_per_atom": 51, "cohesive_energy_eV_per_atom": 6.17, "band_gap_eV": 0.0, "states_at_fermi_level_per_eV_per_atom": 0.17, "unenhanced_sommerfeld_coefficient_mJ_per_K2_per_mol_of_atoms": 0.4, "density_g_per_cm3": 7.39, "volume_Å3_per_atom": 9.66, "magnetic_order": "none", "dimensions_of_bonding": 3, "is_polar": false, "nearest_neighbours_Å": {"Mo–N": 2.13, "Ti–N": 2.13}, "neighbours": {"Ti": "6 N (2 at 2.13 and 4 at 2.15 Å), 6 Mo (2 at 2.84, 2 at 2.91 and 2 at 3.17 Å) and 6 Ti (2 at 2.88 and 4 at 3.16 Å) [TiN₆ trigonal prism]", "Mo": "6 N (4 at 2.13 and 2 at 2.16 Å), 6 Ti (2 at 2.84, 2 at 2.91 and 2 at 3.17 Å) and 6 Mo (2 at 2.88 and 4 at 3.18 Å) [MoN₆ trigonal prism]", "N": "3 Ti (1 at 2.13 and 2 at 2.15 Å) and 3 Mo (2 at 2.13 and 1 at 2.16 Å)"}, "lowest_mixture_of_other_formulas": [{"formula": "TiN", "space_group": "Fm-3m", "share_of_atoms": 0.5, "formation_energy_eV_per_atom": -1.943, "structure_is_from": "the Materials Project"}, {"formula": "Mo5N6", "space_group": "P6_3/mcm", "share_of_atoms": 0.458, "formation_energy_eV_per_atom": -0.595, "structure_is_by_analogy": true}, {"formula": "Mo", "share_of_atoms": 0.042}], "energy_above_that_mixture_meV_per_atom": 51}, "structure": {"origin_choice": 2, "cell": {"a": 2.876, "b": 5.401, "c": 4.975}, "sites": [["Ti", "2a", 0.25, 0.25, 0.0799], ["Mo", "2b", 0.25, 0.75, 0.412], ["N", "4e", 0.25, 0.4997, 0.7498]], "relaxed_in": "r²SCAN", "before_relaxation": {"source": "a calculated one from the Alexandria database", "space_group": "Pmmn", "origin_choice": 2, "cell": {"a": 2.9, "b": 5.411, "c": 5.016}, "sites": [["Ti", "2a", 0.25, 0.25, 0.0803], ["Mo", "2b", 0.25, 0.75, 0.4127], ["N", "4e", 0.25, 0.5002, 0.7503]]}}, "notes_on_the_results": {"notes": ["Through its 6 N, Ti shares edges with 6 Ti and 6 Mo, and corners with 6 Mo. Through its 6 N, Mo shares edges with 6 Ti and 6 Mo, and corners with 6 Ti.", "No lower state came from starting with parallel spins.", "It has no gap, as the valence and conduction bands overlap, by at least 0.57 eV."]}, "run_times": {"relaxation_and_ground_state": ["The learned potential PET-MAD, first guess at the structure, which DFT may not use (8 atoms): 8 s on 4 vCPUs (Intel Xeon).", "r²SCAN single point, 5 runs (8 atoms): from 5 s (128 k-points, spin-polarised) to 13 s (1,120 k-points) on 4 vCPUs, summing to 42 s.", "r²SCAN relaxation (8 atoms, 500 k-points, 6 steps): 15 s on 4 vCPUs (Intel Xeon 6975P-C).", "r²SCAN single point with band energies, 4 runs (8 atoms, 588 k-points): from 5 s (bands at 22 k-points) to 84 s (bands at 1,489 k-points) on 4 vCPUs, summing to 1.9 min.", "Together these used 12 vCPU-minutes."]}}